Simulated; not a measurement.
{"formula": "CuHg(SeO3)2", "space_group": "P2_1/c", "property": "relaxed structure and ground state", "method": {"name": "BLYP", "program": "dft", "in_general": "The crystal is relaxed with density functional theory in a plane-wave PAW code, using BLYP, a GGA functional, with spin. DFT starts from a learned potential's guess (PET-MAD or PET-OMat) where that lies near the starting structure, and from the starting structure too where the guess goes far. A few collinear magnetic orders are tried wherever a moment survives, and the relaxation keeps the starting symmetry unless such an order lowers it. All this is at 0 K, for perfectly ordered crystals, without zero-point energy, spin–orbit coupling, a Hubbard U or long-range dispersion forces."}, "values": {"volume_Å3_per_atom": 44.38, "density_g_per_cm3": 1.94, "formation_energy_eV_per_atom": -0.621, "band_gap_eV": 1.01, "least_direct_gap_eV": 1.01, "magnetic_order": "antiferromagnetic", "net_spin_moment_μB_per_formula_unit": 0.0, "largest_atomic_spin_moment_μB": 0.57}, "structure": {"cell": {"a": 14.964, "b": 14.51, "c": 8.257, "beta": 98.05}, "sites": [["Cu", "4e", 0.1332, 0.1259, 0.5077], ["Hg", "4e", 0.0965, 0.1019, -0.0112], ["Se", "4e", 0.0481, 0.558, 0.8322], ["Se", "4e", 0.7503, 0.7165, 0.274], ["O", "4e", 0.0818, 0.4446, 0.8128], ["O", "4e", 0.0375, 0.5897, 0.6229], ["O", "4e", 0.1502, 0.28, 0.1818], ["O", "4e", 0.0655, 0.0474, 0.6476], ["O", "4e", 0.2379, 0.1709, 0.4144], ["O", "4e", 0.7699, 0.6232, 0.4128]], "relaxed_in": "BLYP", "starting_structure": "a measured one from the Crystallography Open Database", "before_relaxation": {"space_group": "P2_1/c", "cell": {"a": 7.583, "b": 10.367, "c": 7.413, "beta": 95.01}, "sites": [["Cu", "4e", 0.1831, 0.082, 0.4806], ["Hg", "4e", 0.2398, 0.055, 0.0091], ["Se", "4e", 0.0682, 0.7185, 0.7444], ["Se", "4e", 0.4515, 0.6086, 0.1905], ["O", "4e", 0.0391, 0.6163, 0.9184], ["O", "4e", 0.0493, 0.6152, 0.5646], ["O", "4e", 0.1355, 0.2121, 0.2869], ["O", "4e", 0.293, 0.0078, 0.7077], ["O", "4e", 0.3685, 0.0153, 0.3411], ["O", "4e", 0.4971, 0.6423, 0.4134]]}}, "measured": ["The calculation began from the structure of COD 7035128 (Cao et al., Dalton Transactions, 2015, doi:10.1039/c5dt01257k)."], "notes_on_the_results": {"notes": ["Relaxed CuHg(SeO₃)₂: space group P2_1/c, 40 atoms in the primitive cell, 44.38 Å³ per atom, 1.94 g/cm³", "Neighbours: Cu has 4 O (1 at 1.95, 2 at 1.97 and 1 at 2.00 Å) [CuO₄, with angles of 90 to 162°]. Hg has 3 O (1 at 2.07, 1 at 2.09 and 1 at 2.80 Å, the nearest two 175° apart) [HgO₃, flat, with angles of 82, 102 and 175°; 1 more O at 2.90 Å]. Se1 and Se2 have 3 O at 1.72 to 1.77 Å [SeO₃ trigonal pyramid]. O1 has 1 Se at 1.74 Å, 1 Cu at 1.97 Å (Se–O–Cu 120°) and 1 Hg at 2.80 Å. O2 and O6 have 1 Se at 1.77 Å and 1 Hg at 2.07 to 2.09 Å (Se–O–Hg 114 to 116°). O3, O4 and O5 have 1 Se at 1.72 to 1.75 Å and 1 Cu at 1.95 to 2.00 Å (Se–O–Cu 122 to 132°). The shortest Cu–Hg distance is 3.99 Å.", "The strongest bonds, judged by their lengths, form layers.", "DFT ends in this structure from a learned potential's guess, which lay near the starting structure.", "Formation energy: −0.621 eV per atom, from fcc Cu (space group Fm-3m), solid Hg (space group R-3m), trigonal Se (space group P3_121) and O₂ molecules.", "Magnetism: antiferromagnetic, with no net moment. Spins are opposed in all of the Cu–Cu pairs at 5.39 Å and in none at 5.48 Å. The spins form alternating (100) layers, 4.0 to 10.9 Å apart. The moments within atomic spheres, whose radii are about 0.4 of each atom's shortest bond and so grow with it, are Cu ±0.57, O5 ±0.09, O3 ±0.08, O1 ±0.06, O4 ±0.07 μB.", "This is the lowest state found from 25 collinear starts. On one structure close to the final one, rougher runs with fewer k-points give the states these energies in meV per Cu, by the share of Cu–Cu pairs that are opposed: this order (all at 5.39 Å, none at 5.48 Å and all at 11.59 Å), −10.4; all at 5.39 Å, none at 5.48 Å and none at 11.59 Å, −10.4; all at 5.39 Å, all at 5.48 Å and all at 11.59 Å, −7.1; parallel, 0. With each relaxed and with the full k-points, this state lies 9.9 meV per Cu below parallel spins. The list leaves out further states, from 0.0 up.", "Band gap (BLYP): 1.01 eV, direct, at Γ."]}, "run_times": {"this_calculation": ["The learned potential PET-MAD, first guess at the structure, which DFT may not use (40 atoms): 31 s on 4 vCPUs (AMD EPYC).", "BLYP single point, 2 runs (40 atoms): 53 s (12 k-points, light settings) and 57 s (16 k-points, spin-polarised) on 4 vCPUs.", "BLYP single point, 29 runs (spin-polarised): from 14 s (40 atoms, 36 k-points, light settings) to 2.0 min (80 atoms, 6 k-points, light settings) on 16 vCPUs, summing to 19 min.", "BLYP relaxation, 8 runs (spin-polarised): from 42 s (40 atoms, 12 k-points, 2 steps) to 19 min (80 atoms, 12 k-points, 27 steps) on 16 vCPUs, summing to 56 min.", "BLYP single point with band energies, 2 runs (40 atoms, 36 k-points, spin-polarised): 8.0 min (bands at 16 k-points) and 10 min (bands at 72 k-points) on 16 vCPUs (Intel Xeon).", "Together these used 25 vCPU-hours."]}}